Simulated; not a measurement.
{"formula": "CsAuI3", "space_group": "I4/mmm", "property": "an insulator's quasiparticle gap, as photoemission measures it", "method": {"name": "G₀W₀, starting from the crystal as relaxed in r²SCAN+rVV10", "program": "dft", "settings": {"start": "r²SCAN"}, "as_run": ["G₀W₀ from r²SCAN, by the DFT code, on the structure that r²SCAN+rVV10 relaxed in the DFT code, with the screening's full dependence on frequency and without spin–orbit coupling or phonons."], "by_quantity": ["band gap, least direct gap: G₀W₀ from r²SCAN"], "in_general": "One step of many-body perturbation theory corrects a starting functional's band edges for screened exchange and correlation. Excitons, phonons and spin–orbit coupling, which usually lower absorption edges, are left out. Started from r²SCAN it averaged 0.1 eV above 24 simple solids' measured gaps, and started from HSE06 0.3, scattering by 0.2. From r²SCAN, shallow filled d levels left gaps too narrow, by 1.4 eV in CuCl and 0.5 in ZnO, probably partly because our basis is incomplete. The DFT code calculates the quasiparticle levels. Our own scripts extrapolate them in plane waves and k-points, interpolate the corrections onto the crystal's denser bands, and for heavy atoms may estimate spin–orbit coupling from its effect in r²SCAN."}, "notes": ["G₀W₀ from r²SCAN, by the DFT code, on the structure that r²SCAN+rVV10 relaxed in the DFT code, with the screening's full dependence on frequency and without spin–orbit coupling or phonons."], "caution": "Some of these results are doubtful; see the notes after them.", "values": {"band_gap_by_G₀W₀_from_r²SCAN_in_eV": 0.89, "least_direct_gap_by_G₀W₀_from_r²SCAN_in_eV": 0.91, "excess_of_the_least_direct_gap_over_the_band_gap_by_G₀W₀_from_r²SCAN_in_eV": 0.03}, "structure": {"cell": {"a": 8.216, "c": 11.992}, "sites": [["Cs", "4d", 0, 0.5, 0.25], ["Au", "2a", 0, 0, 0], ["Au", "2b", 0, 0, 0.5], ["I", "4e", 0, 0, 0.2183], ["I", "8h", 0.2689, 0.2689, 0]], "relaxed_in": "r²SCAN+rVV10", "starting_structure": "a measured one from the Crystallography Open Database"}, "notes_on_the_results": {"notes": ["Band gap by G₀W₀: 0.89 eV, indirect, from a point near k = (0.4, 0, 0) to the zone-boundary point k = (0.5, 0, 0.5). At their nearest, the two edges' k-points lie 0.27 Å⁻¹ apart. The least direct gap is 0.91 eV, at a point near k = (0.45, 0, 0). Other k-points, in another valley or along a flat band, lie so near an edge in energy that whether the gap is direct is too close to tell. Taken at face value, the conduction band is about as high at a point near k = (0.49, 0, 0.01) as at the zone-boundary point k = (0.5, 0, 0.5). In r²SCAN+rVV10 the conduction-band bottom is at a point near k = (0.49, 0, 0.01), where G₀W₀'s band is too near its own bottom to tell which is lower. Here k is in the reciprocal axes of the conventional cell.", "In r²SCAN without rVV10, G₀W₀'s two edge states lie 0.55 eV apart. With bare exact exchange in place of r²SCAN's exchange and correlation they would lie 3.5 eV apart, so screening takes back 2.6 eV. The quasiparticles' weights Z are 0.72 at the top and 0.72 at the bottom.", "Convergence: 128 k-points, with the screening and the empty bands cut off at 100 eV, give an unconverged 0.89 eV. Extrapolating the mesh, from 64 and 128 points, changes that by +0.03 eV. Extrapolating the basis, by runs with harder PAW files and cutoffs of up to 260 eV on a coarser mesh, and by a remainder that is fitted to higher cutoffs in small cells, changes it by −0.03 eV. An edge lies between the mesh's points, where the correction is interpolated. The numerical error is about ±0.17 eV, mostly from carrying the basis's effect from the coarser mesh to the edge states."], "on_the_method": {"caveats": ["An edge lies between the mesh's points, where the correction is interpolated. The numerical error is about ±0.17 eV, mostly from carrying the basis's effect from the coarser mesh to the edge states."], "uncertainty_of_the_calculation": {"band gap": "0.17 eV"}}}, "run_times": {"this_calculation": ["G₀W₀@r²SCAN quasiparticle energies with their ground state, 3 runs (10 atoms): from 17 s (16 k-points, 998 bands, 100 eV screening cutoff) to 54 s (1 k-point, 3,932 bands, 260 eV screening cutoff) on 16 vCPUs (AMD EPYC), summing to 89 s.", "G₀W₀@r²SCAN quasiparticle energies with their ground state, 3 runs (10 atoms, 1 k-point): from 16 s (998 bands, 100 eV screening cutoff) to 93 s (2,027 bands, 165 eV screening cutoff) on 4 vCPUs (Intel Xeon), summing to 2.7 min.", "G₀W₀@r²SCAN quasiparticle energies with their ground state, 2 runs (10 atoms, 998 bands, 100 eV screening cutoff): 31 s (4×4×4 k-mesh) and 63 s (128 k-points) on 60 vCPUs (AMD EPYC).", "r²SCAN+rVV10 single point with band energies, 4 runs (10 atoms, 75 k-points): from 9 s (bands at 6 k-points) to 32 s (bands at 5 k-points) on 4 vCPUs, summing to 70 s.", "r²SCAN single point, 2 runs (10 atoms): 11 s (3×3×3 k-mesh) and 21 s (5×5×5 k-mesh) on 4 vCPUs.", "r²SCAN single point with band energies (10 atoms, 75 k-points, bands at 60 k-points): 8 s on 16 vCPUs (AMD EPYC).", "r²SCAN single point with band energies, 5 runs (10 atoms, 75 k-points): from 11 s (bands at 5 k-points) to 23 s (bands at 33 k-points) on 4 vCPUs (Intel Xeon), summing to 83 s.", "r²SCAN+SOC single point with band energies, 2 runs (10 atoms, 75 k-points): 16 s (bands at 9 k-points) and 40 s (with a search for the band edges over many further k-points) on 16 vCPUs (AMD EPYC).", "Together these used 2.6 vCPU-hours."]}}